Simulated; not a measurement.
{"formula": "V2O5", "space_group": "Pmmn", "property": "point defect", "of": {"defect": "Co on V's site"}, "method": {"name": "HSE06 supercell at one k-point, with the atoms held where r²SCAN+rVV10 left them after a search in PBEsol, and corrected for its size", "program": "VASP 6.6.1, with our DFT code for the band gap and the permittivities, and pydefect 0.10.1 for the correction", "known_error": "Twelve levels of V to Ni in five semiconductors, none an oxide or halide, lay 0.2 eV too near the valence band on average and up to 0.75."}, "notes": ["Charges from +4 to −4 were calculated, in a supercell of 112 atoms whose images lie 11.0 Å apart. There, at one mean-value k-point, away from Γ, VASP relaxed 44 defect structures with PBEsol, and then, with r²SCAN+rVV10, the best at each charge that the defect held. A relaxation stops, often at its first step in the second functional, once it is predicted to gain under 4 meV more in the first or 8 meV in the second, and that gain is counted. One that runs out of steps may have up to 50 meV left. The size correction (after Kumagai and Oba) uses a static permittivity of 5 to 27 by axis.", "The remaining notes are on the crystal's structure and ground state.", "A real form can lie above another if it is made at high pressure or temperature. DFT can also misrank two forms, as r²SCAN puts rutile above anatase, and hcp Co above bcc.", "In our tests on thirteen oxides of pentavalent V, the gap in r²SCAN was from 13% narrower than the measured one to 30% wider, and more often wider."], "caution": "Some of these results are doubtful; see the notes after them.", "values": {"stable_charges": null, "transition_levels": null}, "structure": {"origin_choice": 2, "cell": {"a": 3.535, "b": 11.564, "c": 4.222}, "sites": [["V", "4e", 0.25, 0.1018, 0.1118], ["O", "2a", 0.25, 0.25, 1.0064], ["O", "4e", 0.25, 0.1032, 0.4852], ["O", "4e", 0.25, 0.5687, 0.9962]], "relaxed_in": "r²SCAN+rVV10", "starting_structure": "a measured one from the Crystallography Open Database"}, "ground_state": {"method": "r²SCAN+rVV10", "program": "our DFT code", "energy_above_hull_meV_per_atom": 13, "magnetic_order": "none"}, "notes_on_the_results": {"notes": ["VASP then ran HSE06 on seven of the defect's structures and on the perfect cell, with the atoms held. Those are the states that were stable in r²SCAN or might become so, and the hybrid hasn't tested any other charge. The valence-band top is the perfect cell's highest level, moved by r²SCAN's step from its k-point to the true top, and the gap of 3.3 eV is HSE06's by our DFT code.", "Its levels in HSE06 aren't settled, since not every run finished soundly.", "Counting from the valence-band top, the study from r²SCAN+rVV10's energies, in the same gap, has (+4/+3) at 0.65 eV; (+3/+2) at 1.34 eV; (+2/0) at 1.66 eV; (0/−1) at 2.08 eV.", "These further numbers aren't settled. By HSE06's own states, at +4, +3, +2, +1, 0 and −1, (+4/+3) lies 0.33 eV above the valence-band top, (+3/+2) lies 0.81 eV above the valence-band top and (+2/−1) lies 1.29 eV below the conduction-band bottom.", "The remaining notes are on the crystal's structure and ground state.", "The crystal lies 13 meV per atom above another structure of this formula, one from our own calculations in space group P4/n."]}, "run_times": {"this_property": ["Our DFT code, r²SCAN single point, 2 runs (14 atoms): 7 s (48 k-points) and 10 s (224 k-points) on 4 vCPUs.", "Our DFT code, r²SCAN single point with band energies (14 atoms, 48 k-points, bands at 97 k-points): 6 s on 16 vCPUs (AMD EPYC).", "Our DFT code, r²SCAN single point with band energies, 3 runs (14 atoms): from 6 s (48 k-points, bands at 8 k-points) to 9 s (48 k-points, bands at 31 k-points) on 4 vCPUs (Intel Xeon), summing to 23 s.", "Our DFT code, HSE06 single point with band energies (14 atoms, 64 k-points, bands at 3 k-points): 33 s on 16 vCPUs (AMD EPYC).", "Our DFT code, r²SCAN DFPT Γ-point phonons, permittivity and Born charges with their ground state (14 atoms, 100 k-points, further k-points of its own for the field's response): 23 s on 16 vCPUs (AMD EPYC).", "pydefect, finite-size charge corrections, 57 runs: 2 to 5 s each on 4 vCPUs, summing to 3.0 min.", "Its runs, timed or not, include those on the perfect crystal, and the semilocal search for the defect's structures."]}}